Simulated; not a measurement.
{"formula": "Sc3Mg3In2", "space_group": "Amm2", "property": "plasma frequency and Fermi velocity", "method": {"name": "r²SCAN", "program": "The DFT code and BoltzTraP2 26.3.1", "known_error": "In our tests on 28 metals, its plasma frequencies missed the measured ones by 13% in the median and were mostly too high, most of all in the magnets Fe and FeSn, at 1.7 and 2.6 times the measured."}, "notes": ["BoltzTraP2 interpolated the bands from 720 irreducible k-points. The sums over the Fermi surface are at 300 K, without spin–orbit coupling. The plasma frequency is Drude's, unscreened. All electrons are taken to have one mean free path λ, which isn't calculated. Correlations that make electrons heavier are left out.", "These are the figures of the magnetic order that is given, and can change much with that order."], "caution": "The crystal's structure or ground state is in some doubt; see the notes after the results.", "structure": {"cell": {"a": 5.05, "b": 6.421, "c": 11.128}, "sites": [["Sc", "2a", 0, 0, 0], ["Sc", "4e", 0.5, 0.2515, 0.4155], ["Mg", "2b", 0.5, 0, 0.6616], ["Mg", "4d", 0, 0.2461, 0.747], ["In", "2a", 0, 0, 0.4885], ["In", "2b", 0.5, 0, 0.1643]], "relaxed_in": "r²SCAN", "starting_structure": "a calculated one from the Open Quantum Materials Database"}, "values": {"plasma_frequency_eV": 2.14, "rms_fermi_velocity_1e5_m_per_s": 3.09, "resistivity_times_mean_free_path_1e-16_ohm_m2": 36.2, "lowest_plasma_frequency_eV": 1.31, "highest_plasma_frequency_eV": 2.68, "resistivity_times_mean_free_path_along_best_axis_1e-16_ohm_m2": 27.0, "resistivity_times_mean_free_path_along_worst_axis_1e-16_ohm_m2": 80.2}, "ground_state": {"method": "r²SCAN", "program": "dft", "energy_above_hull_meV_per_atom": 84, "magnetic_order": "antiferromagnetic"}, "notes_on_the_results": {"notes": ["The plasma frequency is 2.68 eV along b, 2.20 along a and 1.31 along c, with a root mean square of 2.14. On their own k-mesh, these sums have 0.42 states per eV and atom at the Fermi level.", "The resistivity times λ is 27.0 × 10⁻¹⁶ Ω m² along b, 30.0 along a and 80.2 along c, with a harmonic mean of 36.2.", "The remaining notes are on the crystal's structure and ground state.", "Another structure of this formula, one from OQMD in space group Pm, lies 59 meV per atom below the crystal.", "Only some starts reach its moments, and DFT often gives such a metal moments that the real one lacks, so this one's may not be real."]}, "run_times": {"this_property": ["r²SCAN single point with band energies, 7 runs (16 atoms, 252 k-points, spin-polarised): from 68 s (bands at 108 k-points) to 3.9 min (bands at 720 k-points) on 16 vCPUs (Intel Xeon), summing to 17 min.", "BoltzTraP2, band interpolation and Boltzmann transport, 4 runs (16 atoms): from 4 s (18 bands, 48 irreducible k-points) to 11 s (20 bands, 720 irreducible k-points) on 4 vCPUs (AMD EPYC), summing to 26 s.", "Together these used 4.4 vCPU-hours."]}}